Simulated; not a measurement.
{"formula": "Cd3TeS2", "space_group": "Fdd2", "property": "infrared spectrum", "method": {"name": "r²SCAN+rVV10, from the harmonic vibrations at Γ and the Born charges, with the response to a field in r²SCAN", "program": "dft", "known_error": "In our tests of r²SCAN on 200 measured infrared and Raman lines of 41 crystals, half of the frequencies were within 1.6% and nine in ten within 7%, soft ones worst, but no intensity was compared with a measurement."}, "notes": ["By symmetry, the optical modes are 17A2, seen in Raman spectra alone; and 16A1 + 18B1 + 18B2, seen in both Raman and infrared spectra.", "Only a few kinds of bond are examined in naming a mode's motion, so it may also stretch others.", "The lines are at their harmonic, transverse frequencies. Stability away from Γ wasn't calculated. Intensities are areas, averaged over directions and for a mole of the formula as it's written. A relative one has the largest as 100, and is null where symmetry forbids the line. Brackets give the direction of the field that is absorbed. Only the main shares of the kinetic energy are given.", "The values leave out spin–orbit coupling.", "The remaining notes are on the crystal's structure and ground state.", "Without spin–orbit coupling, a narrow gap in r²SCAN+rVV10 of a compound of Sb, Te, Hg or Tl can be too wide as well as too narrow."], "values": {"infrared_active_lines": 52, "strongest_line_cm-1": 238, "its_intensity_km_per_mol": 350, "total_intensity_km_per_mol": 1534, "highest_polar_longitudinal_frequency_cm-1": 294, "lines": [{"frequency_cm-1": 28, "symmetry": "A1 (∥ c)", "relative_intensity": 0, "raman_active": true, "kinetic_energy": "Cd 59%, Te 37%"}, {"frequency_cm-1": 30, "symmetry": "B2 (∥ b)", "relative_intensity": 0, "raman_active": true, "kinetic_energy": "Cd 70%, Te 19%"}, {"frequency_cm-1": 36, "symmetry": "B1 (∥ a)", "relative_intensity": 0, "raman_active": true, "kinetic_energy": "Cd 60%, Te 38%"}, {"frequency_cm-1": 37, "symmetry": "A2", "relative_intensity": null, "raman_active": true, "kinetic_energy": "Cd 64%, Te 32%"}, {"frequency_cm-1": 39, "symmetry": "B2 (∥ b)", "relative_intensity": 0, "raman_active": true, "kinetic_energy": "Cd 68%, Te 26%"}, {"frequency_cm-1": 39, "symmetry": "B1 (∥ a)", "relative_intensity": 0, "raman_active": true, "kinetic_energy": "Cd 72%, Te 23%"}, {"frequency_cm-1": 40, "symmetry": "A1 (∥ c)", "relative_intensity": 0, "raman_active": true, "kinetic_energy": "Cd 78%"}, {"frequency_cm-1": 42, "symmetry": "A2", "relative_intensity": null, "raman_active": true, "kinetic_energy": "Cd 73%, Te 18%"}, {"frequency_cm-1": 44, "symmetry": "B2 (∥ b)", "relative_intensity": 0, "raman_active": true, "kinetic_energy": "Cd 78%"}, {"frequency_cm-1": 44, "symmetry": "A2", "relative_intensity": null, "raman_active": true, "kinetic_energy": "Cd 69%, Te 24%"}, {"frequency_cm-1": 46, "symmetry": "B1 (∥ a)", "relative_intensity": 0, "raman_active": true, "kinetic_energy": "Cd 79%"}, {"frequency_cm-1": 49, "symmetry": "A1 (∥ c)", "relative_intensity": 0, "raman_active": true, "kinetic_energy": "Cd 68%, Te 26%"}, {"frequency_cm-1": 51, "symmetry": "B1 (∥ a)", "relative_intensity": 0, "raman_active": true, "kinetic_energy": "Cd 80%"}, {"frequency_cm-1": 51, "symmetry": "B2 (∥ b)", "relative_intensity": 0, "raman_active": true, "kinetic_energy": "Cd 80%"}, {"frequency_cm-1": 53, "symmetry": "A2", "relative_intensity": null, "raman_active": true, "kinetic_energy": "Cd 77%"}, {"frequency_cm-1": 55, "symmetry": "B1 (∥ a)", "relative_intensity": 0, "raman_active": true, "kinetic_energy": "Cd 87%"}, {"frequency_cm-1": 57, "symmetry": "B2 (∥ b)", "relative_intensity": 0, "raman_active": true, "kinetic_energy": "Cd 86%"}, {"frequency_cm-1": 58, "symmetry": "B1 (∥ a)", "relative_intensity": 0, "raman_active": true, "kinetic_energy": "Cd 87%"}, {"frequency_cm-1": 62, "symmetry": "A1 (∥ c)", "relative_intensity": 0, "raman_active": true, "kinetic_energy": "Cd 79%"}, {"frequency_cm-1": 63, "symmetry": "A2", "relative_intensity": null, "raman_active": true, "kinetic_energy": "Cd 78%"}, {"frequency_cm-1": 67, "symmetry": "A1 (∥ c)", "relative_intensity": 0, "raman_active": true, "kinetic_energy": "Cd 88%"}, {"frequency_cm-1": 69, "symmetry": "B2 (∥ b)", "relative_intensity": 0, "raman_active": true, "kinetic_energy": "Cd 85%"}, {"frequency_cm-1": 87, "symmetry": "A2", "relative_intensity": null, "raman_active": true, "kinetic_energy": "Cd 75%, Te 15%"}, {"frequency_cm-1": 91, "symmetry": "B1 (∥ a)", "relative_intensity": 0, "raman_active": true, "kinetic_energy": "Cd 81%"}, {"frequency_cm-1": 119, "symmetry": "A1 (∥ c)", "relative_intensity": 0, "raman_active": true, "kinetic_energy": "Cd 92%"}, {"frequency_cm-1": 119, "symmetry": "B2 (∥ b)", "relative_intensity": 0, "raman_active": true, "kinetic_energy": "Cd 96%"}, {"frequency_cm-1": 120, "symmetry": "A2", "relative_intensity": null, "raman_active": true, "kinetic_energy": "Cd 90%"}, {"frequency_cm-1": 124, "symmetry": "B1 (∥ a)", "relative_intensity": 0, "raman_active": true, "kinetic_energy": "Cd 93%"}, {"frequency_cm-1": 126, "symmetry": "B2 (∥ b)", "relative_intensity": 0, "raman_active": true, "kinetic_energy": "Cd 87%"}, {"frequency_cm-1": 128, "symmetry": "A1 (∥ c)", "relative_intensity": 0, "raman_active": true, "kinetic_energy": "Cd 92%"}, {"frequency_cm-1": 129, "symmetry": "A2", "relative_intensity": null, "raman_active": true, "kinetic_energy": "Cd 97%"}, {"frequency_cm-1": 134, "symmetry": "A1 (∥ c)", "relative_intensity": 0, "raman_active": true, "kinetic_energy": "Cd 95%"}, {"frequency_cm-1": 143, "symmetry": "A2", "relative_intensity": null, "raman_active": true, "kinetic_energy": "Cd 98%"}, {"frequency_cm-1": 145, "symmetry": "B2 (∥ b)", "relative_intensity": 22, "raman_active": true, "kinetic_energy": "Te 60%, Cd 39%"}, {"frequency_cm-1": 148, "symmetry": "A1 (∥ c)", "relative_intensity": 31, "raman_active": true, "kinetic_energy": "Te 53%, Cd 46%"}, {"frequency_cm-1": 148, "symmetry": "B1 (∥ a)", "relative_intensity": 14, "raman_active": true, "kinetic_energy": "Te 61%, Cd 38%"}, {"frequency_cm-1": 149, "symmetry": "B2 (∥ b)", "relative_intensity": 1, "raman_active": true, "kinetic_energy": "Te 62%, Cd 38%"}, {"frequency_cm-1": 149, "symmetry": "A2", "relative_intensity": null, "raman_active": true, "kinetic_energy": "Te 61%, Cd 39%"}, {"frequency_cm-1": 149, "symmetry": "B1 (∥ a)", "relative_intensity": 14, "raman_active": true, "kinetic_energy": "Te 55%, Cd 45%"}, {"frequency_cm-1": 151, "symmetry": "A1 (∥ c)", "relative_intensity": 0, "raman_active": true, "kinetic_energy": "Te 55%, Cd 45%"}, {"frequency_cm-1": 155, "symmetry": "A1 (∥ c)", "relative_intensity": 0, "raman_active": true, "kinetic_energy": "Te 60%, Cd 40%"}, {"frequency_cm-1": 156, "symmetry": "A2", "relative_intensity": null, "raman_active": true, "kinetic_energy": "Te 55%, Cd 45%"}, {"frequency_cm-1": 157, "symmetry": "B1 (∥ a)", "relative_intensity": 3, "raman_active": true, "kinetic_energy": "Te 61%, Cd 38%"}, {"frequency_cm-1": 157, "symmetry": "B2 (∥ b)", "relative_intensity": 6, "raman_active": true, "kinetic_energy": "Te 58%, Cd 41%"}, {"frequency_cm-1": 159, "symmetry": "A2", "relative_intensity": null, "raman_active": true, "kinetic_energy": "Te 57%, Cd 42%"}, {"frequency_cm-1": 238, "symmetry": "B1 (∥ a)", "relative_intensity": 100, "raman_active": true, "kinetic_energy": "S 83%, Cd 16%", "motion": "stretches Cd–S"}, {"frequency_cm-1": 240, "symmetry": "B2 (∥ b)", "relative_intensity": 56, "raman_active": true, "kinetic_energy": "S 85%", "motion": "stretches Cd–S"}, {"frequency_cm-1": 241, "symmetry": "A1 (∥ c)", "relative_intensity": 73, "raman_active": true, "kinetic_energy": "S 82%, Cd 18%", "motion": "stretches Cd–S"}, {"frequency_cm-1": 242, "symmetry": "B2 (∥ b)", "relative_intensity": 44, "raman_active": true, "kinetic_energy": "S 83%, Cd 15%", "motion": "stretches Cd–S"}, {"frequency_cm-1": 251, "symmetry": "B1 (∥ a)", "relative_intensity": 2, "raman_active": true, "kinetic_energy": "S 87%", "motion": "stretches Cd–S"}, {"frequency_cm-1": 253, "symmetry": "A2", "relative_intensity": null, "raman_active": true, "kinetic_energy": "S 88%", "motion": "stretches Cd–S"}, {"frequency_cm-1": 255, "symmetry": "A1 (∥ c)", "relative_intensity": 12, "raman_active": true, "kinetic_energy": "S 91%", "motion": "stretches Cd–S"}, {"frequency_cm-1": 258, "symmetry": "B1 (∥ a)", "relative_intensity": 7, "raman_active": true, "kinetic_energy": "S 94%", "motion": "stretches Cd–S"}, {"frequency_cm-1": 259, "symmetry": "B2 (∥ b)", "relative_intensity": 6, "raman_active": true, "kinetic_energy": "S 92%", "motion": "stretches Cd–S"}, {"frequency_cm-1": 259, "symmetry": "B1 (∥ a)", "relative_intensity": 1, "raman_active": true, "kinetic_energy": "S 88%", "motion": "stretches Cd–S"}, {"frequency_cm-1": 261, "symmetry": "B2 (∥ b)", "relative_intensity": 0, "raman_active": true, "kinetic_energy": "S 94%", "motion": "stretches Cd–S"}, {"frequency_cm-1": 262, "symmetry": "A2", "relative_intensity": null, "raman_active": true, "kinetic_energy": "S 84%, Cd 16%", "motion": "stretches Cd–S"}, {"frequency_cm-1": 265, "symmetry": "A1 (∥ c)", "relative_intensity": 29, "raman_active": true, "kinetic_energy": "S 85%", "motion": "stretches Cd–S"}, {"frequency_cm-1": 268, "symmetry": "A2", "relative_intensity": null, "raman_active": true, "kinetic_energy": "S 91%", "motion": "stretches Cd–S"}, {"frequency_cm-1": 269, "symmetry": "A1 (∥ c)", "relative_intensity": 0, "raman_active": true, "kinetic_energy": "S 91%", "motion": "stretches Cd–S"}, {"frequency_cm-1": 271, "symmetry": "A2", "relative_intensity": null, "raman_active": true, "kinetic_energy": "S 89%", "motion": "stretches Cd–S"}, {"frequency_cm-1": 274, "symmetry": "B1 (∥ a)", "relative_intensity": 0, "raman_active": true, "kinetic_energy": "S 94%", "motion": "stretches Cd–S"}, {"frequency_cm-1": 276, "symmetry": "A1 (∥ c)", "relative_intensity": 0, "raman_active": true, "kinetic_energy": "S 92%", "motion": "stretches Cd–S"}, {"frequency_cm-1": 276, "symmetry": "B2 (∥ b)", "relative_intensity": 3, "raman_active": true, "kinetic_energy": "S 90%", "motion": "stretches Cd–S"}, {"frequency_cm-1": 277, "symmetry": "A2", "relative_intensity": null, "raman_active": true, "kinetic_energy": "S 96%", "motion": "stretches Cd–S"}, {"frequency_cm-1": 278, "symmetry": "B2 (∥ b)", "relative_intensity": 0, "raman_active": true, "kinetic_energy": "S 92%", "motion": "stretches Cd–S"}, {"frequency_cm-1": 279, "symmetry": "B1 (∥ a)", "relative_intensity": 5, "raman_active": true, "kinetic_energy": "S 88%", "motion": "stretches Cd–S"}, {"frequency_cm-1": 285, "symmetry": "B2 (∥ b)", "relative_intensity": 7, "raman_active": true, "kinetic_energy": "S 92%", "motion": "stretches Cd–S"}, {"frequency_cm-1": 291, "symmetry": "B1 (∥ a)", "relative_intensity": 0, "raman_active": true, "kinetic_energy": "S 87%", "motion": "stretches Cd–S"}]}, "structure": {"cell": {"a": 8.579, "b": 25.74, "c": 12.114}, "sites": [["Cd", "16b", 0.0005, 0.2406, 0], ["Cd", "16b", 0.0184, 0.4186, 0.5164], ["Cd", "16b", 0.0182, 0.0783, 0.511], ["Te", "16b", 0.0017, 0.3295, 0.1331], ["S", "8a", 0, 0, 0.1355], ["S", "8a", 0, 0, 0.6361], ["S", "16b", 0.0006, 0.164, 0.1334]], "relaxed_in": "r²SCAN+rVV10", "starting_structure": "a calculated one from the Alexandria database"}, "ground_state": {"method": "r²SCAN+rVV10", "program": "dft", "energy_above_hull_meV_per_atom": 23, "magnetic_order": "none"}, "notes_on_the_results": {"notes": ["The Born charges, as means over directions and each element's atoms, are 2.22 for Cd, −1.84 for Te and −2.42 for S."]}, "run_times": {"this_property": ["r²SCAN+rVV10 finite-difference Γ-point phonons with their ground state (24 atoms, 48 k-points): 10 min on 16 vCPUs (AMD EPYC).", "r²SCAN DFPT permittivity and Born charges with their ground state (24 atoms, 48 k-points, further k-points of its own for the field's response): 3.5 min on 16 vCPUs (AMD EPYC).", "Together these used 3.6 vCPU-hours."]}}